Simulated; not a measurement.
{"formula": "Cd4ZnTe5", "space_group": "R3m", "property": "point defect", "of": {"defect": "interstitial H"}, "method": {"name": "HSE06 supercell at one k-point, with the atoms held where r²SCAN+rVV10 left them after a search in PBEsol, and corrected for its size", "program": "VASP 6.6.1, with our DFT code for the band gap and the permittivities, and pydefect 0.10.1 for the correction", "known_error": "Hydrogen's levels were 0.09 eV from measured ones on average in eight semiconductors."}, "notes": ["Charges from +1 to −1 were calculated, in a supercell of 70 atoms whose images lie 12.0 Å apart. There, at one mean-value k-point, away from Γ, VASP relaxed eleven defect structures with PBEsol, and then, with r²SCAN+rVV10, the best at each charge that the defect held. A relaxation stops, often at its first step in the second functional, once it is predicted to gain under 4 meV more in the first or 8 meV in the second, and that gain is counted. One that runs out of steps may have up to 50 meV left. The size correction (after Kumagai and Oba) uses a static permittivity of 10.5 to 10.7 by axis.", "Only its likeliest places were calculated, so a lower one may have been missed. Only the nearest neighbours are listed, so longer bonds may be left out.", "The remaining notes are on the crystal's structure and ground state.", "Without spin–orbit coupling, a narrow gap in r²SCAN+rVV10 of a compound of Sb, Te, Hg or Tl can be too wide as well as too narrow.", "With spin–orbit coupling a gap in r²SCAN+rVV10 is usually too narrow, so it needn't be nearer the real one than the gap without."], "structure": {"cell": {"a": 4.543, "c": 55.94}, "sites": [["Cd", "3a", 0, 0, 0], ["Cd", "3a", 0, 0, 0.1969], ["Cd", "3a", 0, 0, 0.4015], ["Cd", "3a", 0, 0, 0.5985], ["Zn", "3a", 0, 0, 0.7997], ["Te", "3a", 0, 0, 0.1465], ["Te", "3a", 0, 0, 0.3512], ["Te", "3a", 0, 0, 0.5482], ["Te", "3a", 0, 0, 0.7526], ["Te", "3a", 0, 0, 0.9497]], "relaxed_in": "r²SCAN+rVV10", "starting_structure": "a calculated one from the Alexandria database"}, "values": {"host_band_gap_eV": 1.57, "stable_charges": [1, -1], "transition_levels": [{"charges": "+1/-1", "above_valence_band_eV": 1.07, "below_conduction_band_eV": 0.5}]}, "ground_state": {"method": "r²SCAN+rVV10", "program": "our DFT code", "energy_above_hull_meV_per_atom": 14, "magnetic_order": "none"}, "notes_on_the_results": {"notes": ["VASP then ran HSE06 on four of the defect's structures and on the perfect cell, with the atoms held. Those are the states that were stable in r²SCAN or might become so, and the hybrid hasn't tested any other charge. The valence-band top is the perfect cell's highest level, moved by r²SCAN's step from its k-point to the true top, and the gap of 1.6 eV is HSE06's by our DFT code. These values leave out spin–orbit coupling, which narrows the ground state's gap by 0.26 eV.", "As the Fermi level rises through the gap, the defect's charge goes from +1 to −1. (+1/−1) lies 1.07 eV above the valence-band top and 0.50 eV below the conduction-band bottom. It takes more than one electron at once (negative U), and there the charge 0 lies 0.48 eV higher by a hydrogen-like estimate.", "Counting from the valence-band top, the study from r²SCAN+rVV10's energies, in the same gap, has (+1/−1) at 0.89 eV.", "At a charge of +1, it has 1 Te at 1.68 Å, and one Cd atom has moved 0.7 Å away from it. At a charge of −1, it has 1 Zn at 1.61 Å, and one Zn atom has moved 0.8 Å towards it."]}, "run_times": {"this_property": ["Our DFT code, r²SCAN single point, 2 runs (10 atoms): 5 s (25 k-points) and 25 s (128 k-points) on 4 vCPUs.", "Our DFT code, r²SCAN single point with band energies (10 atoms, 25 k-points, bands at 35 k-points): 5 s on 16 vCPUs (AMD EPYC).", "Our DFT code, r²SCAN single point with band energies, 2 runs (10 atoms): 9 s (64 k-points, bands at 4 k-points) and 12 s (25 k-points, bands at 7 k-points) on 4 vCPUs (Intel Xeon 6975P-C).", "Our DFT code, HSE06 single point with band energies (10 atoms, 49 k-points, bands at 1 k-point): 85 s on 16 vCPUs (AMD EPYC).", "Our DFT code, r²SCAN DFPT Γ-point phonons, permittivity and Born charges with their ground state (10 atoms, 100 k-points, 200-point k-mesh for the density and further k-points of its own for the field's response): 9 s on one H100 GPU.", "pydefect, finite-size charge corrections, 17 runs: 2 to 4 s each on 4 vCPUs, summing to 48 s.", "Its runs, timed or not, include those on the perfect crystal, and the semilocal search for the defect's structures."]}}